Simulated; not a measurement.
{"material": "amorphous Si₅₁Al₂₇B₂₂ oxynitride with 5% N", "family": "silicate glasses and oxynitrides", "design": {"base": "Si", "second": "B", "second_percent": 22, "third": "Al", "third_percent": 27, "fourth": null, "fourth_percent": 0, "nitrogen": 5}, "nominal_atomic_percent": {"Al": 9.96, "B": 8.11, "N": 3.16, "O": 59.97, "Si": 18.8}, "method": "The learned potential PET-MAD-S 1.6 cooled 6 melts of about 101 atoms (starting temperature 4200 to 4500 K) at 120 K/ps, with its pressure corrected to DFT's, to 45% of their starting temperature, and then to 300 K in a few ps. r²SCAN+rVV10 then relaxed each glass's atoms and volume at 0 K. Springs kept the hot anions from pairing. So fast a quench leaves more disorder than a real glass has, and the composition may really crystallise or unmix. VASP then calculated the cells in r²SCAN+rVV10 at one k-point, without spin. A cell counts as relaxed if no force is over 0.15 eV/Å. A learned potential proposes how the ions follow a strain or a field, and directions in which it slides are pinned. That can leave one cell's modulus a fifth too high. The moduli are Voigt's averages, an upper bound. Neighbours are counted within 1.32 times the cation's usual distance to its three nearest anions, and their means are over the cations. The mean bond length averages each kind of bond's median. The formation energy is from the elements' crystals and molecules, whose runs had their own cutoff and k-meshes, with no correction. The electrons' responses are plain r²SCAN's. The spectrum is of independent electrons on a finer mesh, with the empty bands raised by HSE06's shift. Tauc's line is fitted where α is 30,000 to 200,000 per cm, and no gap is given where it ends well below the cells' lowest transitions. The index is at 633 nm, from ε∞ in a finite field, with that spectrum's dispersion.", "check_against_measurements": {"summary": "Against measurements on dense films and bulk glasses of oxides and oxynitrides, this method's mean error, and its root-mean-square error in a change, were: density 1% low and 5% (45 cases); Young's modulus 18% low and 21% (29 cases); index 1% high and 3% (34 cases); dielectric constant κ 3% low and 37% (76 cases); Tauc gap 13% low and 23% (31 cases, and 1 with no value). Over amorphous materials of all sorts, they were 1% high and 2% for 50 bond lengths, and 1% high and 13% for 53 coordination numbers. No formation energy or thermal conductivity was compared.", "properties": {"density": {"bar": "met", "least_change_taken_as_resolved": "12%"}, "Young's modulus": {"bar": "missed, with an error in a change of 21% (23% among films), against a bar of 11% and 64% for predicting no change", "least_change_taken_as_resolved": "26%"}, "refractive index": {"bar": "missed, with an error in a change of 4.1% among films, against a bar of 3.5% and 19% for predicting no change", "least_change_taken_as_resolved": "7%"}, "dielectric constant κ": {"bar": "missed, with an error in a change of 37% (45% among films), against a bar of 15% and 90% for predicting no change", "least_change_taken_as_resolved": "57%"}, "Tauc gap": {"bar": "missed, with an error in a change of 23%, against a bar of 9% and 39% for predicting no change", "least_change_taken_as_resolved": "26%"}, "mean bond length": {"bar": "missed, with an error in a change of 2.7% among films, against a bar of 2% and 22% for predicting no change", "least_change_taken_as_resolved": "4%"}, "mean coordination number": {"bar": "missed, with an error in a change of 13% (15% among films), against a bar of 10% and 69% for predicting no change", "least_change_taken_as_resolved": "17%"}}}, "density_g_per_cm3": {"mean": 2.324, "standard_error": 0.031, "cells": 6}, "youngs_modulus_gpa": {"mean": 74.538, "standard_error": 3.925, "cells": 6}, "refractive_index": {"mean": 1.526, "standard_error": 0.006, "cells": 4}, "static_dielectric_constant": {"mean": 4.712, "standard_error": 0.141, "cells": 4}, "tauc_gap_ev": {"mean": 6.524, "standard_error": 0.159, "cells": 4}, "mean_coordination": {"mean": 3.865, "standard_error": 0.018, "cells": 6}, "mean_bond_length_angstrom": {"mean": 1.626, "standard_error": 0.003, "cells": 6}, "formation_energy_ev_per_atom": {"mean": -2.794, "standard_error": 0.006, "cells": 6}, "reuss_lower_bound_on_youngs_modulus_gpa": 68.059, "neighbours": {"Al": {"N": {"number": 0.233, "median_distance_angstrom": 1.901}, "O": {"number": 4.0, "median_distance_angstrom": 1.764}}, "B": {"N": {"number": 0.306, "median_distance_angstrom": 1.437}, "O": {"number": 2.755, "median_distance_angstrom": 1.379}}, "N": {"Al": {"number": 0.737, "median_distance_angstrom": 1.901}, "B": {"number": 0.789, "median_distance_angstrom": 1.437}, "Si": {"number": 1.526, "median_distance_angstrom": 1.699}}, "O": {"Al": {"number": 0.661, "median_distance_angstrom": 1.764}, "B": {"number": 0.372, "median_distance_angstrom": 1.379}, "Si": {"number": 1.182, "median_distance_angstrom": 1.62}}, "Si": {"N": {"number": 0.254, "median_distance_angstrom": 1.699}, "O": {"number": 3.763, "median_distance_angstrom": 1.62}}}, "spectrum": {"note": "Near and below the gap it includes the defect states that so fast a quench leaves.", "photon_energy_ev": [5.5, 6.0, 6.5, 7.0, 7.5, 8.0, 8.5, 9.0, 9.5], "epsilon_2": [0.0, 0.006, 0.022, 0.055, 0.16, 0.397, 0.517, 0.769, 1.071]}, "notes_on_the_results": {"remarks": ["HSE06's highest filled and lowest empty levels at Γ, which may be a defect's, lie 5.85, 5.47, 5.75, 6.08 eV apart in the cells. It puts the six levels on each side of the gap 1.08 eV further apart, on average, than r²SCAN does.", "Tauc's line is fitted to the cells' mean r²SCAN spectrum of independent electrons, raised by that much, where α is 30,000 to 200,000 cm⁻¹. α first reaches 10,000 cm⁻¹ at 6.95 eV and 100,000 cm⁻¹ at 8.30 eV.", "The cells' own indices are 1.531, 1.509, 1.534, 1.531, and those cells' mean density is 2.337 g/cm³."]}, "run_times": ["melt and quench on the learned potential PET-MAD-S 1.6 (with VASP's single points, to correct its pressure), 6 runs (98 to 103 atoms): 8,954 to 9,392 s each on 4 vCPUs (AMD EPYC).", "r²SCAN+rVV10 relaxation in VASP, 6 runs (98 to 103 atoms): 364 to 804 s each on 16 vCPUs (AMD EPYC).", "r²SCAN response to a field in VASP, 4 runs (98 to 103 atoms): 1,170 to 1,568 s each on 16 vCPUs (AMD EPYC).", "r²SCAN response to a field in VASP (again, by damped steps, as the Born charges had missed their sum rule), 2 runs (98 to 103 atoms): 1,223 to 2,519 s each on 16 vCPUs (AMD EPYC).", "r²SCAN+rVV10 force constants in VASP, 4 runs (98 to 103 atoms): 471 to 1,087 s each on 16 vCPUs (AMD EPYC).", "r²SCAN+rVV10 elastic constants in VASP, 6 runs (98 to 103 atoms): 653 to 1,033 s each on 16 vCPUs (AMD EPYC, Intel Xeon).", "HSE06 levels in VASP, 4 runs (98 to 103 atoms): 105 to 154 s each on 16 vCPUs (AMD EPYC).", "r²SCAN optical spectrum in VASP, 4 runs (98 to 103 atoms): 371 to 599 s each on 16 vCPUs (AMD EPYC)."]}